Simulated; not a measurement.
{"material": "amorphous Ge₂₉Te₃₁S₂₄Se₁₆", "family": "selector and phase-change alloys", "design": {"base": "Te", "second": "Se", "second_percent": 16, "third": "S", "third_percent": 24, "fourth": "Ge", "fourth_percent": 29}, "nominal_atomic_percent": {"Ge": 29.0, "S": 24.0, "Se": 16.0, "Te": 31.0}, "method": "One cell of this glass, which learned potentials quenched from the melt and DFT then relaxed. One cell's values scatter about the glass's. The melts were cooled under a load, which was chosen to bring six trial glasses near their measured densities. So fast a quench leaves more disorder than a real glass has, and the composition may really crystallise or unmix. VASP then calculated the cells in r²SCAN+rVV10 at one k-point, without spin. A cell counts as relaxed if no force is over 0.15 eV/Å. A learned potential proposes how the ions follow a strain or a field, and directions in which it slides are pinned. That can leave one cell's modulus a fifth too high. The moduli are Voigt's averages, an upper bound. Neighbours are counted within 0.4 Å of the sum of their covalent radii but not across four-membered rings, and their means are over the atoms. The mean bond length averages each kind of bond's median. The formation energy is from the elements' crystals and molecules, whose runs had their own cutoff and k-meshes, with no correction. The electrons' responses are plain r²SCAN's. The spectrum is of independent electrons on a finer mesh, with the empty bands raised by HSE06's shift. Tauc's line is fitted where α is 100,000 to 400,000 per cm. The index is at 1550 nm, from that spectrum alone. The index leaves out the defects' absorption, below the Tauc gap or under 0.25 eV in r²SCAN. A nearly gapless cell's index can be a fifth from the others'.", "check_against_measurements": {"summary": "Against measurements on chalcogenide films and glasses, this method's mean error, and its root-mean-square error in a change, were: density 3% low and 4% (32 cases, and 1 with no value); Young's modulus 14% low and 20% (32 cases); index 7% high and 11% (18 cases); dielectric constant κ 4% high and 24% (8 cases, and 2 with no value); Tauc gap 22% low and 29% (27 cases). Over amorphous materials of all sorts, they were 1% high and 2% for 50 bond lengths, and 1% high and 13% for 53 coordination numbers. Between like materials the Tauc gap did no better than predicting no change. There were too few cases to judge dielectric constant κ. No formation energy or thermal conductivity was compared.", "properties": {"density": {"bar": "met", "least_change_taken_as_resolved": "10%"}, "Young's modulus": {"bar": "missed, with an error in a change of 20%, against a bar of 13% and 44% for predicting no change", "least_change_taken_as_resolved": "22%"}, "refractive index": {"bar": "missed, with an error in a change of 11%, against a bar of 3.5% and 22% for predicting no change", "least_change_taken_as_resolved": "13%"}, "mean bond length": {"bar": "missed, with an error in a change of 2.7% among films, against a bar of 2% and 22% for predicting no change", "least_change_taken_as_resolved": "4%"}, "mean coordination number": {"bar": "missed, with an error in a change of 13% (15% among films), against a bar of 10% and 69% for predicting no change", "least_change_taken_as_resolved": "17%"}}, "failed": {"Tauc gap, between like materials": "an error in a change of 29%, against a bar of 9% and 24% for predicting no change"}}, "atoms_in_the_cell": {"Ge": 29, "S": 24, "Se": 16, "Te": 31}, "density_g_per_cm3": 4.254, "youngs_modulus_gpa": 16.902, "mean_coordination": 2.6, "mean_bond_length_angstrom": 2.441, "formation_energy_ev_per_atom": -0.128, "bulk_modulus_gpa": 12.945, "shear_modulus_gpa": 6.59, "failures": [], "structure_from_the_learned_potential": {"cubic_cell_side_angstrom": 14.532, "positions_angstrom": {"Ge": [[8.421, 8.363, 2.918], [9.45, 5.264, 9.198], [11.032, 13.77, 12.394], [12.935, 8.948, 10.609], [2.483, 6.568, 7.817], [13.852, 6.136, 9.198], [8.369, 5.191, 1.438], [3.89, 13.329, 1.206], [13.014, 12.057, 9.606], [6.055, 0.788, 4.986], [7.752, 8.444, 8.712], [0.041, 13.956, 6.809], [6.549, 3.391, 8.9], [7.957, 8.07, 13.85], [4.416, 9.321, 8.583], [2.329, 7.019, 1.399], [13.417, 13.595, 0.58], [8.181, 11.681, 13.466], [2.633, 0.059, 4.567], [3.954, 4.144, 10.098], [5.737, 3.013, 1.995], [11.486, 2.997, 9.746], [12.99, 2.093, 13.322], [7.603, 0.579, 6.925], [6.001, 9.904, 11.564], [2.425, 7.366, 4.491], [6.794, 13.299, 1.805], [6.308, 12.262, 8.522], [11.473, 2.595, 1.822]], "S": [[4.522, 13.765, 5.407], [4.059, 10.267, 10.6], [2.309, 8.811, 8.058], [5.728, 7.511, 8.809], [2.665, 0.313, 2.336], [2.593, 2.767, 11.258], [9.663, 6.468, 2.806], [7.335, 1.318, 9.028], [5.154, 11.919, 2.413], [4.494, 3.446, 8.039], [7.024, 8.734, 1.217], [12.819, 3.65, 0.374], [0.362, 9.532, 11.472], [8.663, 12.47, 0.96], [9.646, 3.742, 10.813], [1.239, 12.955, 5.207], [6.007, 11.229, 13.35], [7.812, 4.814, 7.726], [5.318, 10.69, 7.116], [2.895, 6.093, 9.994], [11.525, 10.713, 10.526], [5.61, 14.485, 0.312], [10.905, 1.288, 13.257], [8.053, 12.936, 7.098]], "Se": [[8.94, 5.938, 13.784], [5.189, 2.892, 4.472], [9.235, 7.344, 10.241], [7.757, 10.524, 9.972], [6.149, 5.44, 2.106], [12.618, 14.211, 10.628], [13.099, 8.336, 8.353], [9.54, 9.727, 13.196], [6.128, 4.206, 11.063], [12.044, 12.153, 13.779], [3.973, 6.332, 6.002], [1.585, 5.585, 3.143], [7.787, 14.488, 3.549], [6.148, 7.72, 12.35], [0.568, 5.435, 7.129], [0.167, 0.517, 13.729]], "Te": [[13.819, 1.746, 5.972], [0.555, 8.427, 0.154], [12.17, 0.163, 2.552], [12.045, 4.086, 3.884], [11.724, 4.857, 7.911], [1.919, 2.41, 5.388], [9.896, 1.512, 5.945], [8.571, 13.507, 11.664], [3.104, 3.265, 0.993], [4.511, 13.72, 11.424], [3.864, 14.056, 8.823], [3.36, 5.557, 14.039], [9.033, 8.865, 6.514], [10.065, 10.289, 3.459], [13.692, 3.227, 11.1], [2.355, 12.21, 14.003], [0.548, 9.021, 5.329], [3.846, 8.649, 2.741], [13.058, 7.682, 4.13], [6.794, 8.404, 4.898], [12.23, 9.295, 2.08], [12.056, 7.121, 12.249], [11.148, 0.735, 8.493], [8.887, 2.661, 1.301], [3.95, 1.636, 12.874], [9.549, 4.161, 4.933], [12.645, 12.213, 7.049], [0.928, 11.663, 10.295], [1.127, 0.098, 9.103], [0.529, 11.767, 1.51], [0.07, 6.277, 12.973]]}}, "structure_relaxed_by_dft": {"cubic_cell_side_angstrom": 14.674, "positions_angstrom": {"Ge": [[8.465, 8.448, 2.924], [9.604, 5.332, 9.218], [11.112, 13.943, 12.536], [13.037, 9.038, 10.711], [2.53, 6.652, 7.861], [13.983, 6.197, 9.252], [8.323, 5.271, 1.48], [3.865, 13.464, 1.291], [13.125, 12.183, 9.709], [6.233, 0.783, 5.036], [7.821, 8.555, 8.717], [0.102, 14.076, 6.865], [6.676, 3.414, 8.972], [8.034, 8.161, 13.994], [4.464, 9.381, 8.697], [2.427, 7.016, 1.396], [13.447, 13.796, 0.631], [8.274, 11.77, 13.607], [2.804, 14.65, 4.749], [4.029, 4.146, 10.109], [5.777, 3.041, 2.044], [11.619, 3.026, 9.927], [13.046, 2.143, 13.479], [7.762, 0.583, 6.976], [6.114, 10.006, 11.64], [2.425, 7.494, 4.513], [6.807, 13.445, 1.797], [6.342, 12.406, 8.574], [11.475, 2.708, 1.791]], "S": [[4.748, 13.847, 5.489], [4.137, 10.341, 10.72], [2.345, 8.885, 8.209], [5.816, 7.584, 8.909], [2.666, 0.247, 2.521], [2.621, 2.775, 11.232], [9.621, 6.497, 2.885], [7.415, 1.309, 9.083], [5.19, 12.028, 2.409], [4.651, 3.501, 8.043], [7.046, 8.779, 1.208], [12.925, 3.705, 0.389], [0.296, 9.696, 11.596], [8.698, 12.641, 0.944], [9.756, 3.859, 10.894], [1.51, 12.975, 5.507], [6.095, 11.336, 13.437], [7.939, 4.839, 7.778], [5.328, 10.771, 7.212], [3.005, 6.129, 10.021], [11.617, 10.822, 10.576], [5.557, 14.641, 0.349], [10.943, 1.368, 13.302], [8.147, 13.068, 7.169]], "Se": [[8.963, 5.995, 13.968], [5.35, 2.881, 4.563], [9.369, 7.452, 10.194], [7.827, 10.64, 10.008], [6.095, 5.485, 2.14], [12.746, 14.355, 10.791], [13.175, 8.385, 8.462], [9.635, 9.81, 13.338], [6.18, 4.179, 11.146], [12.119, 12.338, 13.916], [4.004, 6.47, 6.024], [1.584, 5.688, 3.187], [7.904, 14.594, 3.534], [6.292, 7.813, 12.417], [0.588, 5.555, 7.175], [0.072, 0.548, 13.912]], "Te": [[14.107, 1.605, 5.687], [0.778, 8.5, 0.062], [11.948, 0.196, 2.448], [12.112, 4.167, 3.867], [11.884, 4.772, 7.98], [2.099, 2.323, 5.609], [10.083, 1.556, 6.078], [8.68, 13.607, 11.791], [3.146, 3.191, 1.139], [4.419, 13.769, 11.528], [3.823, 14.24, 8.923], [3.345, 5.407, 14.231], [9.089, 9.056, 6.525], [10.275, 10.267, 3.266], [13.798, 3.333, 11.298], [2.267, 12.38, 14.244], [0.579, 9.179, 5.349], [3.861, 8.759, 2.743], [13.178, 7.724, 4.449], [6.834, 8.895, 4.869], [12.442, 9.029, 2.133], [12.204, 7.273, 12.445], [11.325, 0.721, 8.731], [8.868, 2.729, 1.373], [3.916, 1.598, 12.851], [9.654, 4.177, 4.998], [12.794, 12.385, 7.139], [0.891, 11.799, 10.405], [1.106, 0.195, 9.167], [0.391, 11.938, 1.537], [0.067, 6.351, 13.093]]}}, "run_times": ["melt and quench on a learned NEP in LAMMPS, and an anneal on PET-MAD-S 1.6, 6 runs (100 atoms): 1,011 to 1,355 s each on 4 vCPUs (AMD EPYC).", "r²SCAN+rVV10 relaxation in VASP, 6 runs (100 atoms): 578 to 1,935 s each on 16 vCPUs (AMD EPYC, Intel Xeon).", "r²SCAN response to a field in VASP, 4 runs (100 atoms): 1,697 to 4,434 s each on 16 vCPUs (AMD EPYC, Intel Xeon).", "r²SCAN+rVV10 force constants in VASP, 4 runs (100 atoms): 757 to 960 s each on 16 vCPUs (AMD EPYC).", "r²SCAN+rVV10 elastic constants in VASP, 6 runs (100 atoms): 907 to 1,813 s each on 16 vCPUs (AMD EPYC, Intel Xeon).", "HSE06 levels in VASP, 4 runs (100 atoms): 166 to 234 s each on 16 vCPUs (AMD EPYC).", "r²SCAN optical spectrum in VASP, 4 runs (100 atoms): 452 to 851 s each on 16 vCPUs (AMD EPYC, Intel Xeon)."]}